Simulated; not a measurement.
{"film": "amorphous In–Ga oxide (In:Ga = 1:5)", "atoms_in_a_cell": {"In": 12, "Ga": 60, "O": 108}, "method": "Plane-wave PAW calculations in our DFT code, on periodic amorphous cells of about 72 metal atoms, which a learned potential quenched and r²SCAN relaxed. The other methods are single points there, and the nuclei are at rest. DD-PBE0 has 1/ε∞ of exact exchange, and HISS is a double range-separated hybrid. DD-RSH-CAM has Thomas and Fermi's range here, counting the d shells, which isn't fitted to ε(q) as the published method's is. In the gaps that share is 0.298 and that range 1.29 Å⁻¹, while for ε∞ DD-PBE0's share is 1.11 over r²SCAN's ε∞ of the cell. The structures are from the one k-point (¼, ¼, ¼), and the levels and masses from a 2×2×2 mesh that includes Γ. Permittivities are by perturbation theory, with the field on a shifted 2×2×2 mesh. The middle of the smooth cutoff is at 540 eV, or 510 in the hybrids and 570 in TASK, and the ageing's trials were at 330.", "film's_making": "The film is modelled by 8 cubic, periodic and stoichiometric cells of 180 atoms, with no surface and no hydrogen of their own. A learned potential cooled each from a melt, at 10 K/ps from 1,900 to 700 K, at no pressure. r²SCAN relaxed the cells to zero pressure, though a cube keeps a shear stress of about 1 GPa, and aged them: it put a vacancy (neutral, and +2) or a proton at each O, or a hydride beside each metal atom, relaxed, undid that and relaxed again, and kept any form that was over 0.04 eV lower with no O–O or metal–metal bond. A wider search can still find lower ones. A sputtered or ALD film isn't made so, and its structure may differ.", "definitions": "The gap is from the highest filled level to the lowest empty one. The former is a localised tail state, so it isn't a Tauc gap. An edge's zero is the electrostatic potential within 0.5 Å of the O nuclei, less the free atom's, as a mean. It depends on the PAW datasets, so only changes between films in one method mean anything. Those aren't band offsets, since the zero moves with O's neighbours, as a core level does. The mass is the mean of three at the conduction band's minimum, with no carriers. The ions' part is harmonic and at fixed strain, and one soft mode can raise it greatly, so a film's is its cells' median. A metal atom is bonded to each O within 2.65 Å for In, 2.4 for Ga and 2.5 for Zn. The number of atoms that a state is spread over is the inverse of the sum of their shares' squares. Bragg strength is the mean of the three largest |⟨exp(ik·r)⟩|², and crystal-like atoms are counted by Steinhardt's q₆, each for the more ordered of the cations and the anions. A cell that passed 0.35 or 25% was dropped.", "known_errors": "In one cell of InGaZnO₄, Γ alone gave gaps within 0.05 eV (1.1%) of this mesh's in r²SCAN, TASK, HSE06, PBE0, DD-RSH-CAM and G₀W₀, and finer meshes raised r²SCAN's ε∞ by 0.4%. G₀W₀'s gap there, at Γ, was 21% wider from HSE06 than from r²SCAN. Before any ageing, eight cells of InGaZnO₄ that were three times as large had mean gaps at Γ 11 ± 4% narrower in r²SCAN and 7 ± 2% in HSE06 than eight of this size (with standard errors). So the gap isn't converged in size, probably since a larger cell holds a deeper tail state. In r²SCAN those cells were 1.3 ± 0.8% denser, and their mean bonds 0.1 to 0.2% longer. For ten cells drawn at random across the films, r²SCAN in VASP (at 600 eV, with its own PAW datasets) gave gaps at Γ 1.2 to 2.7% narrower than our DFT code's, and pressures of 0.8 to 1.1 GPa, which our DFT code's stiffnesses turn into 0.8 to 1.2% more volume. With harder datasets, at 750 eV and Γ alone, one of them had −0.6 GPa.", "lab_check": "Against measured films, r²SCAN's densities of InGaZnO₄, In₂O₃ and Ga₂O₃ were 2.3% off and the peaks of six bond lengths 0.9% (root mean squares), within our bars of 5 and 2%. Ten measured gaps, of eight compositions from In:Ga:Zn 1:0:1 to Ga₂O₃, were compared with the nearest of ours. On average HSE06's were 21% too narrow, which misses our bar of 15%, r²SCAN's 56%, TASK's 25% and those of G₀W₀ on r²SCAN 6%, while HISS's were 8% too wide, DD-PBE0's 9% and DD-RSH-CAM's 34%. A measured gap is an extrapolated onset, which leaves out the tail states that set these. HSE06's changes with composition were off by 18% of the measured changes (0.14 eV), within our bar of 50%. With no bar set, for InGaZnO₄ and Ga₂O₃ the root of DD-PBE0's ε∞ was 3 to 5% under the refractive index at 620 to 980 nm, and that ε∞ with the ions' part was 1 and 10% over the static permittivity. The masses and edges weren't checked.", "cell": 3, "structure_in_r²SCAN": {"cube's_side_Å": 13.0567, "positions_Å": ["In 1.039 11.579 0.398", "In 1.556 11.071 9.496", "In 2.276 11.453 6.436", "In 9.594 4.480 3.581", "In 3.879 9.519 11.621", "In 7.148 10.414 0.598", "In 4.114 6.307 12.604", "In 4.251 0.698 8.529", "In 4.579 10.087 8.392", "In 11.647 9.210 1.859", "In 6.882 12.803 6.900", "In 8.811 5.856 10.070", "Ga 6.733 4.307 12.541", "Ga 6.593 8.242 10.673", "Ga 6.816 5.535 2.268", "Ga 1.270 1.145 4.416", "Ga 10.730 2.518 8.120", "Ga 1.128 10.379 3.267", "Ga 5.515 5.078 9.823", "Ga 2.275 3.490 7.457", "Ga 9.613 5.303 0.412", "Ga 8.405 2.186 5.759", "Ga 8.913 12.757 11.664", "Ga 1.073 1.717 12.418", "Ga 8.339 6.121 6.613", "Ga 12.160 10.045 7.387", "Ga 1.460 5.532 10.048", "Ga 3.052 1.058 1.761", "Ga 0.538 6.601 2.390", "Ga 7.132 12.976 3.452", "Ga 11.401 1.099 0.065", "Ga 6.070 1.537 11.146", "Ga 12.155 7.020 8.447", "Ga 4.278 0.372 4.403", "Ga 0.937 7.463 12.469", "Ga 3.238 8.655 5.196", "Ga 11.442 1.896 4.953", "Ga 3.483 3.525 4.194", "Ga 10.061 11.976 6.036", "Ga 8.994 2.780 11.454", "Ga 5.801 8.358 3.080", "Ga 12.164 12.837 10.288", "Ga 2.067 6.656 7.168", "Ga 12.159 9.650 11.508", "Ga 10.046 8.777 5.272", "Ga 2.330 4.041 1.199", "Ga 7.608 3.317 8.596", "Ga 12.198 4.181 0.861", "Ga 11.338 4.968 6.273", "Ga 6.338 11.649 10.163", "Ga 9.776 8.891 9.405", "Ga 0.118 0.748 7.370", "Ga 12.958 7.826 5.081", "Ga 5.119 10.888 5.195", "Ga 11.416 4.887 10.697", "Ga 6.319 1.312 0.803", "Ga 5.547 7.215 7.643", "Ga 7.837 9.615 6.905", "Ga 0.260 2.610 9.591", "Ga 6.329 3.035 3.743", "Ga 3.178 3.196 10.856", "Ga 4.293 12.216 12.625", "Ga 8.819 7.970 2.333", "Ga 2.990 8.761 1.551", "Ga 5.377 5.749 4.967", "Ga 0.873 4.572 4.812", "Ga 11.749 12.595 3.126", "Ga 9.271 8.329 12.283", "Ga 9.607 11.884 1.539", "Ga 3.451 6.332 2.922", "Ga 5.291 3.067 6.758", "Ga 9.495 11.874 8.823", "O 0.871 10.338 7.599", "O 8.824 7.946 6.498", "O 2.252 10.385 1.767", "O 0.023 8.157 11.112", "O 0.031 4.317 10.303", "O 4.546 7.816 1.841", "O 4.364 4.692 11.204", "O 8.518 3.816 12.937", "O 7.066 4.881 10.828", "O 6.493 6.253 6.359", "O 6.747 10.930 6.025", "O 8.360 5.109 8.171", "O 7.687 4.026 2.929", "O 8.915 12.765 7.317", "O 7.284 0.585 12.464", "O 10.117 8.094 3.601", "O 3.053 2.782 2.323", "O 3.762 7.195 7.403", "O 12.184 3.823 5.039", "O 3.621 2.287 7.295", "O 5.166 10.660 0.044", "O 13.003 8.940 3.415", "O 7.575 8.992 12.164", "O 9.877 1.299 12.102", "O 2.369 4.966 3.704", "O 0.826 2.424 7.860", "O 1.591 4.960 6.556", "O 10.717 10.970 2.644", "O 9.023 11.398 12.920", "O 3.041 9.613 9.732", "O 11.436 8.755 8.547", "O 3.005 12.095 8.383", "O 10.368 9.284 11.127", "O 10.796 0.303 1.589", "O 5.824 6.835 9.410", "O 9.854 8.657 0.939", "O 2.719 11.406 12.058", "O 6.932 3.289 5.547", "O 6.072 5.555 0.595", "O 12.870 7.438 0.935", "O 4.500 2.036 10.207", "O 9.636 5.375 5.477", "O 1.920 6.054 11.723", "O 12.600 2.491 0.280", "O 6.704 1.539 2.559", "O 5.670 11.998 8.471", "O 9.221 10.367 5.651", "O 11.539 1.432 6.771", "O 2.379 3.126 12.658", "O 11.331 5.007 12.531", "O 2.553 4.230 9.268", "O 5.187 4.592 3.379", "O 0.945 6.710 8.709", "O 7.995 12.303 10.121", "O 1.844 2.806 4.966", "O 7.860 11.982 2.128", "O 5.831 2.690 12.692", "O 7.609 2.286 10.246", "O 10.976 6.385 9.716", "O 7.710 0.581 5.070", "O 6.113 1.528 7.577", "O 10.776 12.959 4.687", "O 0.288 11.863 2.587", "O 2.084 7.581 2.683", "O 8.647 6.183 1.860", "O 12.656 1.294 3.668", "O 4.183 12.469 5.936", "O 8.805 10.166 8.489", "O 11.651 1.785 9.600", "O 4.064 7.014 4.557", "O 12.492 10.262 0.192", "O 6.251 8.902 7.640", "O 4.591 0.446 0.879", "O 5.098 7.829 11.737", "O 0.663 4.824 1.598", "O 5.215 12.797 11.094", "O 9.873 3.914 10.326", "O 12.987 6.216 4.083", "O 7.307 9.051 2.230", "O 5.492 12.206 3.738", "O 4.772 2.115 4.450", "O 3.339 5.524 1.241", "O 1.774 0.507 0.593", "O 2.677 0.330 3.460", "O 8.300 7.852 9.820", "O 4.342 4.377 5.803", "O 2.192 10.264 4.691", "O 12.902 11.052 10.614", "O 6.616 6.782 3.644", "O 5.879 3.993 8.367", "O 10.676 4.462 1.852", "O 4.783 9.453 4.109", "O 0.345 12.912 8.928", "O 1.606 1.922 10.644", "O 3.889 9.919 6.467", "O 1.608 7.850 5.835", "O 9.180 6.504 12.105", "O 8.908 2.437 7.561", "O 12.095 6.628 6.615", "O 5.764 9.917 10.256", "O 1.033 0.058 5.922", "O 10.412 12.325 10.346", "O 12.707 0.290 12.052", "O 2.601 8.307 12.868", "O 11.805 9.150 5.777", "O 11.327 4.192 7.889", "O 11.138 11.551 7.530", "O 9.772 2.615 4.609"], "greatest_shear_stress_from_being_held_cubic_GPa": 1.3}, "network_in_r²SCAN": {"percent_of_atoms_by_their_number_of_bonds": {"In": {"5": 42, "6": 58}, "Ga": {"4": 65, "5": 33, "6": 2}, "O": {"2": 3, "3": 90, "4": 7}}, "bonds'_quartiles_Å": {"In–O": [2.09, 2.145, 2.246], "Ga–O": [1.842, 1.87, 1.922]}, "percent_of_linked_polyhedra_that_share": {"a corner": 87, "an edge": 13, "a face": 0}, "radius_of_a_cell's_widest_void_to_the_nuclei_Å": 2.5, "Bragg_strength": 0.25, "percent_of_crystal-like_atoms": 18, "mean_Bader_charges_e": {"In": 1.98, "Ga": 1.97, "O": -1.31}}, "edge_states_in_HSE06": {"highest_filled": {"atoms_that_it_is_spread_over": 4, "percent_on": {"In": 0, "Ga": 4, "O": 95}}, "lowest_empty": {"atoms_that_it_is_spread_over": 151, "percent_on": {"In": 13, "Ga": 34, "O": 53}}}, "warnings_on_these_values": ["permittivities: soft_polar_mode"], "values": {"gap, in eV": {"r²SCAN": 2.07, "TASK": 3.25, "HSE06": 3.22, "HISS": 4.27, "DD-PBE0": 4.42, "DD-RSH-CAM": 5.2, "G₀W₀ on r²SCAN": 3.86}, "valence edge against a reference at the O atoms, in eV": {"r²SCAN": -10.28, "TASK": -10.87, "HSE06": -11.1, "HISS": -12.19, "DD-PBE0": -11.87, "DD-RSH-CAM": -12.64}, "conduction edge against a reference at the O atoms, in eV": {"r²SCAN": -8.21, "TASK": -7.62, "HSE06": -7.88, "HISS": -7.93, "DD-PBE0": -7.45, "DD-RSH-CAM": -7.44}, "electron's effective mass, in m₀": {"r²SCAN": 0.271, "TASK": 0.327, "HSE06": 0.289}, "optical permittivity ε∞": {"r²SCAN": 3.65, "DD-PBE0": 3.33}, "ions' part of the static permittivity": {"r²SCAN": 9.0}, "density, in g/cm³": {"r²SCAN": 5.44}, "mean In–O bond, in Å": {"r²SCAN": 2.189}, "mean Ga–O bond, in Å": {"r²SCAN": 1.892}, "mean number of bonds of In": {"r²SCAN": 5.58}, "mean number of bonds of Ga": {"r²SCAN": 4.37}, "mean number of bonds of O": {"r²SCAN": 3.05}}, "ageing_in_r²SCAN": {"trials": 556, "of_which_lowered_the_cell": 4, "lower_forms_taken": 4, "each_cell's_fall_in_energy_eV": [0.32], "like_trials_afterwards_at_random_sites": 24, "falls_of_over_0.04_eV_in_those": []}, "note_on_the_runs": "A run of the ageing, or of its test, holds dozens to hundreds of relaxations, of which only the longest gives the steps and atoms below. A figure in a warning there is one run's.", "run_times": ["anneals by molecular dynamics, and relaxations with a learned potential, and not DFT, 7 runs (180 atoms): 139 to 1,118 s each on one shared H100.", "r²SCAN relaxation of the atoms and the volume, in our DFT code (180 atoms): 58 s on 16 vCPUs (AMD EPYC).", "r²SCAN relaxations that age the cell, in our DFT code, 2 runs (179 to 181 atoms): 899 to 1,217 s each on one H200.", "r²SCAN relaxation of the atoms and the volume, in our DFT code (180 atoms): 11 s on one H200.", "permittivities by perturbation theory, in r²SCAN and then DD-PBE0, in our DFT code (180 atoms): 188 s on one H200.", "single points in r²SCAN, TASK, HSE06, HISS, DD-PBE0, DD-RSH-CAM, with the search for lower states, in our DFT code (180 atoms): 202 s on one H200.", "G₀W₀ on r²SCAN, in our DFT code (180 atoms): 48 s on one H200.", "effective masses by perturbation theory, in r²SCAN, TASK and HSE06, in our DFT code (180 atoms): 21 s on one H200.", "r²SCAN relaxations that test the cell's ageing, in our DFT code (179 atoms): 106 s on one H200."]}